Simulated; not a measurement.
{"formula": "Cu6Au2Zn", "space_group": "C2/m", "property": "Mössbauer parameters", "of": {"nucleus": "197Au"}, "method": {"name": "r²SCAN", "program": "dft", "known_error": "Those of linear gold(I) were 11 to 38% too small, and those of square-planar gold(III) up to 1.9 mm/s off, most of all where the measured one is near zero."}, "notes": ["Spin–orbit coupling is left out, which can move the gradients at and beside Au. In our tests it moved some heavy elements' by next to nothing, and Bi's in Bi₂Se₃ by over half."], "structure": {"cell": {"a": 7.599, "b": 4.971, "c": 6.621, "beta": 103.54}, "sites": [["Cu", "4i", 0.248, 0, 0.4963], ["Cu", "8j", 0.0366, 0.2552, 0.687], ["Au", "4i", 0.3186, 0, 0.9142], ["Zn", "2a", 0, 0, 0]], "relaxed_in": "r²SCAN", "starting_structure": "a calculated one from the Alexandria database"}, "values": {"sites": {"Au": {"isomer_shift_mm_per_s": null, "quadrupole_splitting_mm_per_s": -1.88, "Vzz_1e21_V_per_m2": -17.4, "asymmetry": 0.33, "Vzz_axis": "towards a neighbouring Au"}}}, "ground_state": {"method": "r²SCAN", "program": "dft", "energy_above_hull_meV_per_atom": 73, "magnetic_order": "none"}, "notes_on_the_results": {"notes": ["The parameters are for atoms at rest. Velocities are for the γ ray of 77.3 keV. The splitting has the sign of eQVzz, for the ground level's tabulated quadrupole moment Q of +547 mb (Stone, IAEA, INDC(NDS)-0833, 2021).", "At Au the isomer shift comes out as +1.65 mm/s.", "By Löwdin's projections in the DFT code, Au's d orbitals hold 9.77 electrons, and dxy + dx²−y² − (dxz + dyz)/2 − dz² is +0.04, with z along the axis of Vzz. These counts move charge from anions to cations, so they compare only between sites with like neighbours, and to about 0.03 electron. A positive imbalance makes Vzz more positive, but uneven p orbitals, which aren't counted, often outweigh it.", "The isomer shift is against a source in Pt, from the density at the nucleus by a straight line that is fitted to the measured shifts of 12 sites. It misses those by nearly a fifth of their range, so the shift isn't given as a value."]}, "run_times": {"this_property": ["r²SCAN single point with electric field gradients (9 atoms, 3,388 k-points): 50 s on 16 vCPUs (Intel Xeon).", "r²SCAN single point with electric field gradients on a coarser k-mesh as a check (9 atoms, 1,568 k-points): 85 s on 4 vCPUs (Intel Xeon).", "r²SCAN single point (9 atoms, 726 k-points): 16 s on 16 vCPUs (Intel Xeon).", "Together these used 23 vCPU-minutes."]}}